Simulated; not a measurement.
{"formula": "CaLaFeWO6", "space_group": "P1", "property": "effective masses", "method": {"name": "r²SCAN+U without spin–orbit coupling or phonons, as the bare bands' conductivity masses, averaged over each edge's carriers at 300 K", "program": "The DFT code and BoltzTraP2 26.3.1"}, "notes": ["A carrier's mass is the harmonic mean over directions.", "The distance to the next band is the least at one k-point, among the states within 0.1 eV of the edge.", "A density-of-states mass is that of one band with both spins which would hold as many carriers.", "Spin–orbit coupling on its heavy atoms can change the masses markedly.", "The moments are held in their order, which a real crystal may have lost at 300 K. Another order, even of nearly the same energy, can halve or double a heavy mass.", "Values are capped at 50 mₑ. A heavier mass is only rough, and the interpolation's noise can make it far too light.", "These masses can depend strongly on the U, and with the same U two codes differed by a quarter in one of our tests. Real carriers in such a crystal may hop as small polarons, which are left out.", "Coordinates of k are in the reciprocal axes of the conventional cell.", "The remaining notes are on the crystal's structure and ground state.", "The gap in r²SCAN+U may be too narrow, but a U on Mo or W can also open a gap in a crystal that is really a metal.", "The magnetic orders were compared without spin–orbit coupling, which is strong on W, and can change which is lowest.", "r²SCAN+U can choose the wrong magnetic order, or give one to a crystal that really has none."], "caution": "Some of these results are doubtful; see the notes after them.", "values": {"electron_mass_mₑ": 3.9, "electron_masses_by_direction_mₑ": {"at 3° from [110]": 1.6, "at 6° from the normal to the ab plane": 8.6, "at 6° from [1−10]": 34}, "electron_density_of_states_mass_mₑ": 4.8, "effective_density_of_conduction_states_at_300_K_per_cm3": 2.6e+20, "conduction_bottom_at": "zone-boundary point k = (0.5, −0.5, 0)", "distance_to_the_next_conduction_band_of_its_spin_eV": 0.09, "distance_to_the_conduction_bottom_of_the_other_spin_eV": 0.02, "hole_mass_mₑ": 3.2, "hole_masses_by_direction_mₑ": {"at 21° from b": 1.4, "at 21° from the normal to the bc plane": 4.8, "along c": "over 50"}, "hole_density_of_states_mass_mₑ": 4.0, "effective_density_of_valence_states_at_300_K_per_cm3": 2e+20, "valence_top_at": "zone-boundary point k = (−0.5, 0.5, 0.5)", "distance_to_the_next_valence_band_of_its_spin_eV": 0.58, "distance_to_the_valence_top_of_the_other_spin_eV": 0.06}, "structure": {"cell": {"a": 5.549, "b": 5.737, "c": 7.852, "alpha": 90.44, "beta": 90.44, "gamma": 91.84}, "sites": [["Ca", "1a", 0, 0, 0], ["Ca", "1a", 0.49, 0.3884, 0.4944], ["La", "1a", 0.4642, 0.4913, 0], ["La", "1a", 0.9483, 0.8971, 0.5006], ["Fe", "1a", 0.4726, 0.9445, 0.2471], ["Fe", "1a", 0.9724, 0.4453, 0.7486], ["W", "1a", 0.4714, 0.9479, 0.7497], ["W", "1a", 0.9774, 0.4418, 0.2506], ["O", "1a", 0.075, 0.4695, 0.4825], ["O", "1a", 0.1733, 0.7361, 0.1956], ["O", "1a", 0.1773, 0.746, 0.7977], ["O", "1a", 0.2634, 0.2462, 0.2027], ["O", "1a", 0.2739, 0.2251, 0.8046], ["O", "1a", 0.3798, 0.976, 0.5147], ["O", "1a", 0.5777, 0.9226, 0.9803], ["O", "1a", 0.6605, 0.6621, 0.6915], ["O", "1a", 0.6871, 0.6338, 0.2955], ["O", "1a", 0.7604, 0.1574, 0.6978], ["O", "1a", 0.7728, 0.1528, 0.2983], ["O", "1a", 0.8877, 0.4112, 0.0148]], "relaxed_in": "r²SCAN+U (U = 2.5 eV on Fe and 3 eV on W)", "starting_structure": "a calculated one from the Materials Project"}, "ground_state": {"method": "r²SCAN+U", "program": "dft", "energy_above_hull_meV_per_atom": 51, "magnetic_order": "ferrimagnetic"}, "notes_on_the_results": {"notes": ["Holes, whose edge lies at the zone-boundary point k = (−0.5, 0.5, 0.5): 1.38 mₑ at 21° from b, 4.82 at 21° from the normal to the bc plane and 240 along c, with a harmonic mean of 3.20. Their density-of-states mass, that of one band with both spins which would hold as many carriers as all their valleys do, is 3.99 mₑ. At the edge's own wavevector, the next band of its spin lies 0.74 eV lower. Among the states within 0.1 eV of the edge, that vertical distance falls to about 0.58 eV. The other spin's edge lies about 0.06 eV lower.", "The remaining notes are on the crystal's structure and ground state.", "The lowest calculated mixture of competing phases rests on the fitted energy of Fe, with which that metal's compounds are usually off by 0.1 eV for each of its atoms, and seldom by over 0.3. Alloys and other metal-rich compounds of Fe are left out in r²SCAN+U, and one of them might lower the mixture.", "Its opposed Fe and W moments are equal, as in an antiferromagnet, and it counts as ferrimagnetic only because no symmetry relates their sites."], "on_the_method": {"known_error": "We have no test on magnets or on bands as narrow as its electrons' and holes', whose masses depend strongly on the functional and the U, and whose real carriers often hop as small polarons."}}, "run_times": {"this_property": ["r²SCAN+U single point with band energies, 5 runs (20 atoms, 196 k-points, spin-polarised): from 95 s (bands at 106 k-points) to 2.3 min (bands at 320 k-points) on 16 vCPUs (AMD EPYC), summing to 9.6 min.", "BoltzTraP2, band interpolation and Boltzmann transport (20 atoms, 7 bands, 625 irreducible k-points): 10 s on 4 vCPUs (Intel Xeon).", "Together these used 2.6 vCPU-hours."]}}